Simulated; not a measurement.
{"formula": "YIrIn5", "space_group": "P4/mmm", "property": "plasma frequency and Fermi velocity", "method": {"name": "r²SCAN", "program": "The DFT code and BoltzTraP2 26.3.1", "known_error": "In our tests on 28 metals, its plasma frequencies missed the measured ones by 13% in the median and were mostly too high, most of all in the magnets Fe and FeSn, at 1.7 and 2.6 times the measured."}, "notes": ["BoltzTraP2 interpolated the bands from 128 irreducible k-points. The sums over the Fermi surface are at 300 K, without spin–orbit coupling. The plasma frequency is Drude's, unscreened. All electrons are taken to have one mean free path λ, which isn't calculated. Correlations that make electrons heavier are left out."], "values": {"plasma_frequency_eV": 4.69, "rms_fermi_velocity_1e5_m_per_s": 7.79, "resistivity_times_mean_free_path_1e-16_ohm_m2": 19.1, "lowest_plasma_frequency_eV": 3.8, "highest_plasma_frequency_eV": 5.07, "resistivity_times_mean_free_path_along_best_axis_1e-16_ohm_m2": 16.6, "resistivity_times_mean_free_path_along_worst_axis_1e-16_ohm_m2": 27.4}, "structure": {"cell": {"a": 4.644, "c": 7.444}, "sites": [["Y", "1a", 0, 0, 0], ["Ir", "1b", 0, 0, 0.5], ["In", "1c", 0.5, 0.5, 0], ["In", "4i", 0, 0.5, 0.3012]], "relaxed_in": "r²SCAN", "starting_structure": "a calculated one from the Open Quantum Materials Database"}, "ground_state": {"method": "r²SCAN", "program": "dft", "energy_above_hull_meV_per_atom": 0, "magnetic_order": "none"}, "notes_on_the_results": {"notes": ["The plasma frequency is 5.07 eV in the ab plane and 3.80 along c, with a root mean square of 4.69. On their own k-mesh, these sums have 0.32 states per eV and atom at the Fermi level.", "The resistivity times λ is 16.6 × 10⁻¹⁶ Ω m² in the ab plane and 27.4 along c, with a harmonic mean of 19.1."]}, "run_times": {"this_property": ["r²SCAN single point with band energies, 2 runs (7 atoms, 294 k-points): 7 s (bands at 60 k-points) and 15 s (bands at 128 k-points) on 4 vCPUs (AMD EPYC).", "r²SCAN single point with band energies (7 atoms, 294 k-points, bands at 320 k-points): 10 s on 16 vCPUs (AMD EPYC).", "BoltzTraP2, band interpolation and Boltzmann transport, 2 runs (7 atoms, 4 bands): 10 s (60 irreducible k-points) and 10 s (128 irreducible k-points) on 4 vCPUs (Intel Xeon).", "Together these used 5.5 vCPU-minutes."]}}